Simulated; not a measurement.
{"formula": "Ba2CrF6", "space_group": "P2_1/c", "property": "effective masses", "method": {"name": "r²SCAN+U without spin–orbit coupling or phonons, as the bare bands' conductivity masses, averaged over each edge's carriers at 300 K", "program": "The DFT code and BoltzTraP2 26.3.1"}, "notes": ["A carrier's mass is the harmonic mean over directions.", "The distance to the next band is the least at one k-point, among the states within 0.1 eV of the edge.", "The moments are held in their order, which a real crystal may have lost at 300 K. Another order, even of nearly the same energy, can halve or double a heavy mass.", "Values are capped at 50 mₑ. A heavier mass is only rough, and the interpolation's noise can make it far too light.", "These masses can depend strongly on the U, and with the same U two codes differed by a quarter in one of our tests. Real carriers in such a crystal may hop as small polarons, which are left out.", "The remaining notes are on the crystal's structure and ground state.", "In our tests on five chlorides and bromides, the gap in r²SCAN with a U was up to 1.5 eV too narrow. We have tested no fluoride, whose gap may be several eV too narrow.", "r²SCAN+U can choose the wrong magnetic order, or give one to a crystal that really has none."], "caution": "Some of these results are doubtful; see the notes after them.", "values": {"electron_mass_mₑ": "over 50", "electron_masses_by_direction_mₑ": {"along c": 40, "along b": "over 50", "normal to the bc plane": "over 50"}, "electron_density_of_states_mass_mₑ": 24, "effective_density_of_conduction_states_at_300_K_per_cm3": 2.9e+21, "distance_to_the_next_conduction_band_of_its_spin_eV": 0.0, "hole_mass_mₑ": "over 50", "hole_masses_by_direction_mₑ": {"along b": "over 50", "along c": "over 50", "normal to the bc plane": "over 50"}, "hole_density_of_states_mass_mₑ": 31, "effective_density_of_valence_states_at_300_K_per_cm3": 4.3e+21, "distance_to_the_next_valence_band_of_its_spin_eV": 0.0}, "structure": {"cell": {"a": 5.332, "b": 7.356, "c": 9.362, "beta": 120.93}, "sites": [["Ba", "4e", 0.2878, 0.1127, 0.7284], ["Cr", "2a", 0, 0, 0], ["F", "4e", 0.1493, 0.0306, 0.239], ["F", "4e", 0.2033, 0.6952, 0.0675], ["F", "4e", 0.352, 0.133, 0.0378]], "relaxed_in": "r²SCAN+U (U = 1 eV on Cr)", "starting_structure": "a calculated one from the Alexandria database"}, "ground_state": {"method": "r²SCAN+U", "program": "dft", "energy_above_hull_meV_per_atom": 83, "magnetic_order": "antiferromagnetic", "kind_of_order_is_decided_in_this_method": false}, "notes_on_the_results": {"notes": ["Electrons: 40.3 mₑ along c, 60 along b and 1300 normal to the bc plane, with a harmonic mean of 71. Their density-of-states mass, with all bands and valleys, is 23.5 mₑ. At the edge's own wavevector, the next band of its spin lies 0.07 eV higher. Among the states within 0.1 eV of the edge, that vertical distance falls to zero.", "Holes: 200 mₑ along b, 250 along c and 6100 normal to the bc plane, with a harmonic mean of 330. Their density-of-states mass, with all bands and valleys, is 31.1 mₑ. At the edge's own wavevector, the next band of its spin lies 0.02 eV lower. Among the states within 0.1 eV of the edge, that vertical distance falls to zero.", "The magnetic cell is twice as large as the crystal's primitive cell. That folds the bands, so the next band can be the same one, brought from another wavevector.", "The remaining notes are on the crystal's structure and ground state.", "Another structure of this formula, one from the Materials Project in space group Cmce, lies 49 meV per atom below the crystal.", "The lowest calculated mixture of competing phases rests on the fitted energy of Cr, with which that metal's compounds are usually off by 0.1 eV for each of its atoms, and seldom by over 0.3. Alloys and other metal-rich compounds of Cr are left out in r²SCAN+U, and one of them might lower the mixture.", "The magnetic order is undecided, since the lowest states are too close to rank with confidence.", "The gap depends on the order: in r²SCAN+U and on the same k-points, another state, with a net moment of 4.0 μB per formula unit, has a gap that is 0.06 eV narrower."], "on_the_method": {"known_error": "We have no test on magnets or on bands as narrow as its electrons' and holes', whose masses depend strongly on the functional and the U, and whose real carriers often hop as small polarons."}}, "run_times": {"this_property": ["r²SCAN+U single point with band energies, 5 runs (36 atoms, 64 k-points, spin-polarised): from 44 s (bands at 32 k-points) to 2.6 min (bands at 320 k-points) on 16 vCPUs, summing to 7.5 min.", "BoltzTraP2, band interpolation and Boltzmann transport (36 atoms, 10 bands, 66 irreducible k-points): 5 s on 4 vCPUs (AMD EPYC).", "Together these used 2.0 vCPU-hours."]}}